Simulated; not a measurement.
{"formula": "Ti3Ga2Sn", "space_group": "Cmmm", "property": "orbital make-up of the electronic states", "method": {"name": "r²SCAN, with Löwdin's projections of the states", "program": "our DFT code", "known_error": "In our tests on 61 crystals, our DFT code and VASP agreed within 0.05 eV on a centre and 1 point on a share nine times in ten, but another choice of orbitals often changes a share by 10 to 60% of itself, and typically moves a centre by 0.1 eV, or by 0.3 for an early metal's d and 0.7 for a metal's p."}, "notes": ["Our DFT code projects the states on free atoms' orbitals, made orthogonal by Löwdin's method, and our own script averages over energy, so counts and shares are approximate.", "A shell's centre is the mean energy of the middle 80% of its filled states, over all its element's atoms, and its marks are the means around their 10% and 90% points. Its count includes its share of the bonds, so a formally empty shell has one too.", "Energies are from the Fermi level, and states are counted down to −17 eV. A shell may have gaps between its marks, so its centre is a mean and needn't be a level. Weight in a distant band can pull a mark far out, and the centre too.", "Densities of states are of both spins, and are converged to about 5%, except beside narrow peaks and in dips. Those at the Fermi level are averaged over about 0.1 eV, so beside a steep edge they take in its tail.", "The rest of the states lies in shells that aren't named, such as most elements' outer s, or in no orbital, as between the atoms. Most metals' empty p shells aren't projected on, so their neighbours' counts and shares take in part of that weight.", "These states are calculated without spin–orbit coupling, which would split Sn 5p."], "caution": "The crystal's structure or ground state is in some doubt; see the notes after the results.", "values": {"filled_shells": {"Ti 3d": {"electrons_per_atom": 3.0, "centre_eV": -1.54, "lower_mark_eV": -4.5, "upper_mark_eV": -0.3}, "Ga 4s": {"electrons_per_atom": 1.1, "centre_eV": -7.04, "lower_mark_eV": -10.0, "upper_mark_eV": -3.2}, "Ga 4p": {"electrons_per_atom": 2.4, "centre_eV": -3.48, "lower_mark_eV": -8.2, "upper_mark_eV": -1.2}, "Sn 5s": {"electrons_per_atom": 1.3, "centre_eV": -8.4, "lower_mark_eV": -10.5, "upper_mark_eV": -4.2}, "Sn 5p": {"electrons_per_atom": 2.9, "centre_eV": -3.72, "lower_mark_eV": -7.4, "upper_mark_eV": -1.6}}, "states_at_the_fermi_level_per_eV_per_atom": 0.5, "mean_states_per_eV_per_atom_in_ranges_from_the_fermi_level": {"−1.5 to 0 eV": 0.69, "−0.3 to 0 eV": 0.53, "0 to 0.3 eV": 0.53, "0 to 1.5 eV": 0.8}, "shares_at_the_fermi_level_percent": {"Ti 3d": 81, "Ga 4p": 7, "Sn 5p": 3, "Ga 4s": 2, "Sn 5s": 1, "the rest": 6}, "states_at_the_fermi_level_per_eV_per_atom_of_its_element": {"Ti 3d": 0.81, "Ga 4s": 0.03, "Ga 4p": 0.11, "Sn 5s": 0.023, "Sn 5p": 0.096}}, "structure": {"cell": {"a": 4.05, "b": 12.119, "c": 4.086}, "sites": [["Ti", "2a", 0, 0, 0], ["Ti", "4i", 0, 0.3297, 0], ["Ga", "4j", 0, 0.173, 0.5], ["Sn", "2c", 0.5, 0, 0.5]], "relaxed_in": "r²SCAN", "starting_structure": "a calculated one from the Alexandria database"}, "ground_state": {"method": "r²SCAN", "program": "our DFT code", "energy_above_hull_meV_per_atom": 80, "magnetic_order": "antiferromagnetic", "kind_of_order_is_decided_in_this_method": false}, "notes_on_the_results": {"notes": ["Within 1.5 eV of the Fermi level the density of states, per eV and atom and averaged over about 0.1 eV, is highest (1.36) at the upper end of that range. Within 1.5 eV of the Fermi level it is lowest (0.37) at −1.45 eV.", "The remaining notes are on the crystal's structure and ground state.", "The magnetic order is undecided, since the lowest states are too close to rank with confidence. Only some starts reach its moments, and DFT often gives such a metal moments that the real one lacks, so this one's may not be real."]}, "run_times": {"this_property": ["Our DFT code, r²SCAN single point with density of states (12 atoms, 405 k-points, 2,312-point k-mesh for the density of states, spin-polarised): 1.9 min on 16 vCPUs (Intel Xeon)."]}}